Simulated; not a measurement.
{"formula": "Ti2Si", "space_group": "I4/mcm", "property": "thermal expansion", "method": {"name": "the quasi-harmonic approximation to first order (Grüneisen's relation), by finite displacements in r²SCAN", "program": "The DFT code for the forces and stresses, with our own scripts for the phonons and their sums", "known_error": "In our test of r²SCAN on 24 metals, mostly elements, the mean coefficient near 300 K was typically 10% from the measured one, and nine in ten were within 27%, while along an axis r²SCAN and PBEsol differed by up to 7 × 10⁻⁶/K in seven metals, and by 17 in a layered one."}, "notes": ["The phonons are frozen waves at 3 special wavevectors, in supercells of up to 24 atoms, with the crystal pulled and pushed by up to 0.8%.", "The modes and the stiffness are kept as at 0 K, so above 300 K a real crystal's coefficient usually rises further than these do.", "The full quasi-harmonic approximation, which lets the crystal soften as it swells and here, as a simplification, takes each frequency as a straight line in the strain, is no surer than the first order.", "The listed modes are at the volume of 0 K, and their Grüneisen parameters are for pressure from all sides. A single mode's is less sure than a group's, above all at a low frequency.", "In a metal the axes are much less sure than their mean.", "Left out are defects, melting and other changes of phase, and any anharmonicity beyond the modes' shift with strain.", "A mean coefficient is over the directions, and at one temperature unless a range is named. The bulk moduli are Reuss's bound. Those at 0 and 300 K are the static lattice's at those temperatures' volumes, so they have only the softening that comes from swelling. The modes are grouped by frequency, and their Grüneisen parameters are weighted by heat capacity. Those, the thermal pressures and any compliances are at the volume of 0 K with zero-point motion, and the mean coefficient is the thermal pressure over three times the modulus there.", "Wavevectors q are in the reciprocal axes of the conventional cell."], "structure": {"cell": {"a": 6.134, "c": 4.919}, "sites": [["Ti", "8h", 0.1537, 0.6537, 0], ["Si", "4a", 0, 0, 0.25]], "relaxed_in": "r²SCAN", "starting_structure": "a calculated one, made by putting other elements into a structure from the Materials Project or the Crystallography Open Database and relaxing it with the learned potential PET-OMat"}, "values": {"mean_linear_expansion_at_300_K_1e-6_per_K": 7.6, "expansion_by_axis_at_300_K_1e-6_per_K": {"a": 6.1, "b": 6.1, "c": 10.4}, "thermal_pressure_by_axis_at_300_K_MPa_per_K": {"a": 3.0, "b": 3.0, "c": 4.1}, "compliances_at_0_K_per_TPa": {"S11 + S12": 3.13, "S13": -0.76, "S33": 3.64}, "mean_linear_expansion_by_temperature_1e-6_per_K": {"100 K": 3.1, "200 K": 6.4, "300 K": 7.6, "400 K": 8.1, "500 K": 8.4, "700 K": 8.7, "1000 K": 9.0, "1300 K": 9.1}, "mean_linear_expansion_from_300_to_1000_K_1e-6_per_K": 8.5, "fully_quasi_harmonic_expansion_at_300_K_1e-6_per_K": 7.8, "electrons_part_of_expansion_1e-6_per_K": 0.1, "mean_gruneisen_parameter_at_300_K": 1.41, "mean_frequency_by_third_of_the_modes_cm-1": {"lowest": 176, "middle": 251, "highest": 372}, "gruneisen_parameter_by_third_of_the_modes": {"lowest": 1.3, "middle": 1.4, "highest": 1.5}, "part_of_mean_expansion_by_third_of_the_modes_1e-6_per_K": {"lowest": 2.5, "middle": 2.6, "highest": 2.4}, "thermal_pressure_at_300_K_MPa_per_K": 3.3, "zero_point_swelling_percent_of_volume": 0.51, "volume_at_300_K_Å3_per_atom": 15.56, "density_at_300_K_g_per_cm3": 4.4, "static_bulk_modulus_GPa": 148, "bulk_modulus_at_0_K_GPa": 146, "bulk_modulus_at_300_K_GPa": 144, "heat_capacity_at_constant_pressure_at_300_K_J_per_K_mol_atoms": 22.2, "specific_heat_at_300_K_J_per_g_K": 0.537, "electrons_part_of_heat_capacity_J_per_K_mol_atoms": 0.3, "calculated_wavevectors": [{"at": "q = (1/4, 1/4, 0)", "percent_of_zone": 25.0, "modes_as_cm-1_and_gruneisen_parameter": [[75, 0.5], [99, 1.5], [139, 1.4], [175, 1.42], [179, 1.34], [185, 1.61], [214, 1.99], [220, 1.29], [241, 1.36], [260, 1.45], [260, 1.49], [283, 1.53], [299, 1.29], [350, 1.38], [362, 1.47], [378, 1.56], [397, 1.6], [442, 1.82]]}, {"at": "q = (3/4, 1/4, 0)", "percent_of_zone": 25.0, "modes_as_cm-1_and_gruneisen_parameter": [[164, 0.8], [168, 1.0], [186, 1.54], [186, 2.56], [208, 1.4], [217, 1.49], [227, 1.4], [235, 1.25], [242, 1.34], [269, 1.5], [279, 1.62], [284, 1.3], [287, 1.54], [337, 1.27], [351, 1.53], [351, 1.41], [386, 1.6], [432, 1.8]]}, {"at": "q = (1/4, 1/4, 1/2)", "percent_of_zone": 50.0, "modes_as_cm-1_and_gruneisen_parameter": [[161, 1.2], [171, 1.1], [184, 0.95], [189, 1.19], [203, 1.25], [210, 1.24], [231, 1.45], [237, 1.49], [244, 1.37], [257, 1.59], [259, 1.48], [272, 1.42], [362, 1.41], [371, 1.43], [373, 1.47], [383, 1.54], [392, 1.52], [398, 1.54]]}]}, "ground_state": {"method": "r²SCAN", "program": "dft", "energy_above_hull_meV_per_atom": 0, "magnetic_order": "none"}, "notes_on_the_results": {"notes": ["As a check, a set that samples the zone more coarsely (2 special wavevectors, in supercells of up to 12 atoms) gives a mean coefficient of 7.6 × 10⁻⁶/K and a mean Grüneisen parameter of 1.40, both at 300 K. Along an axis the two sets' coefficients differ by up to 0.3 × 10⁻⁶/K. Both sets were chosen by the learned potentials PET-OMAD and PET-MAD, which give 10.4 and 9.8 × 10⁻⁶/K for the mean coefficient at 300 K, on structures that the potentials relaxed and DFT didn't.", "In the coarser set of wavevectors, the Grüneisen parameters of the groups of modes differ by up to 0.02, and their mean frequencies by up to 1%.", "No mode at these wavevectors has a negative Grüneisen parameter.", "In DFT the crystal has no imaginary mode at the wavevectors that were calculated for these numbers, near the volume that zero-point motion gives it. The electrons are smeared by 0.25 eV, which can hide an instability that comes from states near the Fermi level. The crystal is stable throughout the zone in the learned potentials PET-OMAD, PET-MAD and PET-OMat, on structures that the potentials relaxed and DFT didn't.", "A separate calculation of its harmonic spectrum, by frozen waves, found no imaginary mode at its own wavevectors."]}, "run_times": {"this_property": ["The learned potential PET-OMAD, relaxation, and quasi-harmonic phonons in supercells (6-atom unit cell): 80 s on 4 vCPUs (AMD EPYC).", "The learned potential PET-MAD, relaxation, and quasi-harmonic phonons in supercells (6-atom unit cell): 2.0 min on 4 vCPUs (AMD EPYC).", "The learned potential PET-OMat, relaxation, and quasi-harmonic phonons in supercells (6-atom unit cell): 79 s on 4 vCPUs (AMD EPYC).", "r²SCAN single point, 8 runs (6 atoms, 10×10×10 k-mesh): 7 to 21 s each on 4 vCPUs, summing to 86 s.", "r²SCAN single point, 4 runs (6 atoms, 10×10×10 k-mesh): 10 to 22 s each on 4 vCPUs (Intel Xeon), summing to 76 s.", "r²SCAN single point, 76 runs: from 9 s (12 atoms, 168 k-points) to 88 s (24 atoms, 84 k-points) on 16 vCPUs, summing to 39 min.", "Together these used 11 vCPU-hours."]}}